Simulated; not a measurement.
{"formula": "Ag2PdF4", "space_group": "I4/mmm", "property": "orbital make-up of the electronic states", "method": {"name": "r²SCAN, with Löwdin's projections of the states", "program": "our DFT code", "known_error": "In our tests on 61 crystals, our DFT code and VASP agreed within 0.05 eV on a centre and 1 point on a share nine times in ten, but another choice of orbitals often changes a share by 10 to 60% of itself, and typically moves a centre by 0.1 eV, or by 0.3 for an early metal's d and 0.7 for a metal's p."}, "notes": ["Our DFT code projects the states on free atoms' orbitals, made orthogonal by Löwdin's method, and our own script averages over energy, so counts and shares are approximate.", "A shell's centre is the mean energy of the middle 80% of its filled states, over all its element's atoms, and its marks are the means around their 10% and 90% points. Its count includes its share of the bonds, so a formally empty shell has one too.", "What a shell has below the lowest energy that is counted, as in the 2s bands of N, O and F, is left out, so its count can be short.", "Energies are from the valence-band top, and states are counted down to −12 eV. A shell may have gaps between its marks, so its centre is a mean and needn't be a level. Weight in a distant band can pull a mark far out, and the centre too.", "The shares of the highest filled and the lowest empty state are means over any states that are degenerate with them. Those within 0.3 eV can differ, since a flatter band nearby can outweigh that state.", "The rest of the states lies in shells that aren't named, such as most elements' outer s, or in no orbital, as between the atoms. At the lowest empty state it is so large that the named shells are a poor description. Most metals' empty p shells aren't projected on, so their neighbours' counts and shares take in part of that weight.", "The remaining notes are on the crystal's structure and ground state.", "r²SCAN puts Cu's and Ag's filled d levels too high, so such a compound's gap is typically 1 to 2 eV too narrow, and can close."], "structure": {"cell": {"a": 5.867, "c": 6.097}, "sites": [["Ag", "4d", 0, 0.5, 0.25], ["Pd", "2a", 0, 0, 0], ["F", "8h", 0.2377, 0.2377, 0]], "relaxed_in": "r²SCAN", "starting_structure": "a calculated one from the Alexandria database"}, "values": {"filled_shells": {"Ag 4d": {"electrons_per_atom": 10.0, "centre_eV": -1.04, "lower_mark_eV": -2.6, "upper_mark_eV": -0.3}, "Pd 4d": {"electrons_per_atom": 8.4, "centre_eV": -1.44, "lower_mark_eV": -5.6, "upper_mark_eV": -0.2}, "F 2p": {"electrons_per_atom": 5.6, "centre_eV": -4.17, "lower_mark_eV": -5.6, "upper_mark_eV": -1.4}}, "shares_within_0.3_eV_of_the_valence_band_top_percent": {"Pd 4d": 43, "Ag 4d": 33, "F 2p": 22, "the rest": 3}, "shares_within_0.3_eV_of_the_conduction_band_bottom_percent": {"Pd 4d": 59, "F 2p": 31, "Ag 4d": 1, "the rest": 10}, "shares_of_the_highest_filled_state_percent": {"Ag 4d": 46, "F 2p": 37, "Pd 4d": 17, "the rest": 1}, "shares_of_the_lowest_empty_state_percent": {"Pd 4d": 17, "F 2p": 3, "Ag 4d": 2, "the rest": 78}}, "ground_state": {"method": "r²SCAN", "program": "our DFT code", "energy_above_hull_meV_per_atom": 39, "magnetic_order": "none"}, "notes_on_the_results": {"notes": ["The remaining notes are on the crystal's structure and ground state.", "The crystal lies 39 meV per atom above another structure of this formula, one built by analogy with a form of Ag₂NiF₄, in space group P2_1/c."]}, "run_times": {"this_property": ["Our DFT code, r²SCAN single point with density of states (7 atoms, 6×6×6 k-mesh, 14×14×14 k-mesh for the density of states): 7 s on 16 vCPUs (AMD EPYC)."]}}